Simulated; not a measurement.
{"title": "PH₃(g) → PH₂* + H*, at the two atoms of one dimer (bare Si and bare Si) on otherwise Cl-covered Si(001)-2×1", "sort": "dissociative adsorption", "process": "epitaxy on Si from the vapour, or its doping, pretreatment or contamination", "equation": "PH₃(g) → PH₂* + H*", "surface": "Cl-covered Si(001)-2×1: rows of dimers, eight to a cell. Each dangling bond bears Cl, except at the reacting site. The site is the two atoms of one dimer (Si and Si), which are bare. What it costs to uncover a site isn't counted. In the equation, * marks a group on the surface.", "molecules": ["phosphine"], "series": [{"series": "dissociative adsorption, as the cover of the other sites changes (reaction: PH₃(g) → PH₂* + H*; crystal: Si; face: (001)-2×1; at the two atoms of one dimer (bare Si and bare Si))", "what_changes": "the cover of the other sites", "here": "Cl"}, {"series": "dissociative adsorption, as the reaction changes (crystal: Si; face: (001)-2×1; cover of the other sites: Cl; at the two atoms of one dimer (bare Si and bare Si))", "what_changes": "the reaction", "here": "PH₃(g) → PH₂* + H*"}, {"series": "dissociative adsorption, as the crystal changes (reaction: PH₃(g) → PH₂* + H*; face: (001)-2×1; cover of the other sites: Cl; site: the two atoms of one dimer)", "what_changes": "the crystal", "here": "Si, at the two atoms of one dimer (bare Si and bare Si)"}], "method": {"slab": "The slab has 7 atomic layers, and was built at the bulk's r²SCAN+rVV10 lattice constants. Its lowest two layers are held, as is the underside's ending of H. The top's reconstruction and cover were chosen, and weren't tested against others. For this record DFT relaxed all but the 64 held atoms of the slab's 158 (Si₁₁₂H₃₂Cl₁₄), in a periodic cell of 15.37 by 15.37 Å at 90° (2.36 nm²) that is 25 Å high.", "dft": "Plane-wave PAW DFT in our DFT code, with a cutoff of 510 eV (around which the plane waves fade out), the single k-point (0.25, 0.25), Gaussian smearing of 0.02 eV and a dipole correction. Each gas is one molecule in a box, at the same cutoff. Structures were converged on r²SCAN+rVV10's own forces, to 0.03 eV/Å unless a doubt says otherwise, by our optimiser, in which a learned potential only chooses the next point. Each energy is then a single point with a search for lower electronic states, magnetic ones included. The values in HSE06-D3(BJ), rev-vdW-DF2 and RPBE are such single points on r²SCAN+rVV10's structures, and not those methods' own minima or saddles. RPBE has no dispersion term, so can put a state that dispersion binds, as it does a large adsorbed molecule, far too high.", "search": "Paths were searched with the potential PET-MAD (PET-MAD-S 1.6, learned from r²SCAN without spin), with D3(BJ) added. From 2 choices of reacting atoms it relaxed 104 poses with the bonds half made, tried to climb from 10 of them to saddles, and drove the bonds from 10 other starts, and found 17 paths, repeats included. 3 of the lowest paths were then tried in DFT. The record gives one that runs downhill from the gas if there is one, and otherwise the lowest, preferring those without side reactions. Each saddle has a negative curvature in DFT, and was followed down on both sides. A lower path, or another reaction altogether, may exist. Any barrier between the gas and the path's start wasn't searched for in DFT.", "clusters": "A value “on a cluster” is the slab's in HSE06-D3(BJ), plus the named method's less HSE06-D3(BJ)'s on H15PSi9, which is cut from each structure around the reacting atoms, with H on its 12 cut bonds. A gas is its own cluster. Those runs are our DFT code's, all-electron and scalar-relativistic, with the functionals in x2c-TZVPPall with added diffuse functions, and with no counterpoise correction. CCSD(T) is on restricted Hartree–Fock orbitals, with a frozen core and frozen natural orbitals, in x2c-TZVPPall, and MP2 adds the step to x2c-QZVPPall with diffuse functions, without extrapolating. Whatever the cluster leaves out, such as most of a molecule's binding by dispersion, stays the hybrid's. As a test of the cut, the change from r²SCAN+rVV10 to HSE06-D3(BJ) in the barrier differs by 0.04 eV between cluster and slab, or 5% of that value.", "zero_point_terms": "They are harmonic, from the vibrations of 10 atoms at and around the reacting bonds, with all the others held. Each is for r²SCAN+rVV10's own states, and needn't suit a method whose value is between others.", "warnings": "The optimiser's points go through the program's interface for dynamics, which can warn of a trajectory's energy whenever the search jumps to an unrelated structure. A real change of electronic state at a given structure shows against its single point, and is then listed as a doubt."}, "known_errors": ["This sort of step missed our check against measurements. Against 3 measured activation energies of hydrides' and HCl's sticking on Si(001) and Ge(001), with zero-point terms added and the lowest of our mechanisms for each, r²SCAN+rVV10 was off by 0.33 eV on average (98% of their mean size), and too low in each. On the same structures the error was 0.26 eV (77%) in HSE06-D3(BJ), 0.21 eV (62%) in rev-vdW-DF2, 0.19 eV (57%) in RPBE. An apparent activation energy of sticking is only a rough measure of the saddle's energy from the gas.", "In 94 random steps of this kind, a second search with two to four times the tries found a path more than 0.1 eV lower, or one with no barrier, in 6, where barriers averaged 1.0 eV. Six slower ones hadn't ended, and neither search can find a mechanism that wasn't among its routes.", "On our structures, mostly of non-metals, VASP's single points repeated 133 of r²SCAN+rVV10's barriers to 0.008 eV on average (1% of their mean size), and 159 reaction energies to 0.012 eV (1%). A finer k-mesh moved such values by under 0.01 eV on average (under 1%), and by 0.17 eV at most.", "Energies are electronic ones, extrapolated to no smearing, with no zero-point, thermal or entropy terms and no spin–orbit coupling. They hold for this slab and coverage, and the slab's size wasn't varied for this case."], "reacting_bonds": {"site_and_mechanism": "PH₂ goes to a surface Si atom and H to the other", "bonds_to_form": ["P159–Si11", "H160–Si12"], "bonds_to_break": ["P159–H160"]}, "outcome": "One saddle was found on the path.", "values": [{"quantity": "barrier", "definition": "The energy of the saddle less that of the path's start.", "eV": {"r²SCAN+rVV10": 0.68, "CCSD(T) on a cluster": 0.9, "HSE06-D3(BJ)": 0.76, "rev-vdW-DF2": 0.67, "RPBE": 0.64, "ωB97M-V on a cluster": 1.0}, "agreement": "The slab's 3 methods with dispersion span 0.09 eV, or 13% of r²SCAN+rVV10's value.", "zero_point_term_to_add_eV": {"r²SCAN+rVV10": -0.1}}, {"quantity": "saddle's energy from the gas", "definition": "The energy of the saddle less that of the reactants apart. It's negative where the saddle lies below the gas's level.", "eV": {"r²SCAN+rVV10": -0.8, "CCSD(T) on a cluster": -0.56, "HSE06-D3(BJ)": -0.87, "rev-vdW-DF2": -0.68, "RPBE": -0.18, "ωB97M-V on a cluster": -0.49}, "agreement": "The slab's 3 methods with dispersion agree on the sign, and span 0.19 eV, or 24% of r²SCAN+rVV10's value. RPBE, without dispersion, has the same sign as r²SCAN+rVV10.", "zero_point_term_to_add_eV": {"r²SCAN+rVV10": 0.01}}, {"quantity": "reverse barrier", "definition": "The energy of the saddle less that of the path's end.", "eV": {"r²SCAN+rVV10": 1.76, "CCSD(T) on a cluster": 1.98, "HSE06-D3(BJ)": 1.74, "rev-vdW-DF2": 1.64, "RPBE": 1.65, "ωB97M-V on a cluster": 2.1}, "agreement": "The slab's 3 methods with dispersion span 0.12 eV, or 7% of r²SCAN+rVV10's value.", "zero_point_term_to_add_eV": {"r²SCAN+rVV10": -0.06}}, {"quantity": "adsorption energy", "definition": "The energy of the path's start less that of the reactants apart. It's negative where the gas binds. In that state Si11–P159 formed already, though none of the step's bonds has parted. Only places near the reacting sites were searched.", "eV": {"r²SCAN+rVV10": -1.47, "CCSD(T) on a cluster": -1.46, "HSE06-D3(BJ)": -1.64, "rev-vdW-DF2": -1.36, "RPBE": -0.82, "ωB97M-V on a cluster": -1.5}, "agreement": "The slab's 3 methods with dispersion agree on the sign, and span 0.28 eV, or 19% of r²SCAN+rVV10's value. RPBE, without dispersion, has the same sign as r²SCAN+rVV10.", "zero_point_term_to_add_eV": {"r²SCAN+rVV10": 0.11}}, {"quantity": "reaction energy", "definition": "The energy of the path's end less that of the reactants apart. It's negative where the step releases energy. The product is the minimum in which this path ends, and may not be the lowest.", "eV": {"r²SCAN+rVV10": -2.55, "CCSD(T) on a cluster": -2.54, "HSE06-D3(BJ)": -2.62, "rev-vdW-DF2": -2.33, "RPBE": -1.83, "ωB97M-V on a cluster": -2.6}, "agreement": "The slab's 3 methods with dispersion agree on the sign, and span 0.29 eV, or 11% of r²SCAN+rVV10's value. RPBE, without dispersion, has the same sign as r²SCAN+rVV10.", "zero_point_term_to_add_eV": {"r²SCAN+rVV10": 0.07}}], "rate_constants": {"about": "log₁₀ of rates in s⁻¹ over one saddle at one site, by harmonic transition-state theory. Each takes its method's energies, and r²SCAN+rVV10's quantum vibrations of the atoms that the zero-point terms cover, with those under 50 cm⁻¹ raised to that. The spread is that of the methods with dispersion. It isn't the whole error, since tunnelling, other paths, anharmonic motion and the other atoms' entropy are left out. None is given where a barrier is too low for the theory, or from a molecule that the method binds by under 3kT. They haven't been checked against measurements, and aren't rates of growth or etching.", "tables": [{"of": "From the gas over the saddle. It's for a free site and an ideal gas at 1 Torr, and holds while adsorbed molecules mostly desorb again. None is given where they would mostly fill the site.", "rates": [{"celsius": 600, "log10_per_second": {"r²SCAN+rVV10": null, "CCSD(T) on a cluster": null, "HSE06-D3(BJ)": null, "rev-vdW-DF2": null, "RPBE": 2.9, "ωB97M-V on a cluster": 4.7}}, {"celsius": 800, "log10_per_second": {"r²SCAN+rVV10": null, "CCSD(T) on a cluster": 4.6, "HSE06-D3(BJ)": null, "rev-vdW-DF2": null, "RPBE": 2.8, "ωB97M-V on a cluster": 4.3}}, {"celsius": 1000, "log10_per_second": {"r²SCAN+rVV10": null, "CCSD(T) on a cluster": 4.3, "HSE06-D3(BJ)": null, "rev-vdW-DF2": null, "RPBE": 2.8, "ωB97M-V on a cluster": 4.0}}]}, {"of": "From the path's start over the saddle. The molecule can desorb instead, so this doesn't rank gases by how readily they react.", "rates": [{"celsius": 400, "log10_per_second": {"r²SCAN+rVV10": 8.1, "CCSD(T) on a cluster": 6.4, "HSE06-D3(BJ)": 7.5, "rev-vdW-DF2": 8.1, "RPBE": 8.3, "ωB97M-V on a cluster": 5.7}, "spread_in_decades": 2.4}, {"celsius": 600, "log10_per_second": {"r²SCAN+rVV10": 9.1, "CCSD(T) on a cluster": 7.8, "HSE06-D3(BJ)": 8.7, "rev-vdW-DF2": 9.1, "RPBE": 9.3, "ωB97M-V on a cluster": 7.3}, "spread_in_decades": 1.8}, {"celsius": 800, "log10_per_second": {"r²SCAN+rVV10": 9.8, "CCSD(T) on a cluster": 8.7, "HSE06-D3(BJ)": 9.4, "rev-vdW-DF2": 9.8, "RPBE": 9.9, "ωB97M-V on a cluster": 8.3}, "spread_in_decades": 1.5}, {"celsius": 1000, "log10_per_second": {"r²SCAN+rVV10": 10.2, "CCSD(T) on a cluster": 9.4, "HSE06-D3(BJ)": 9.9, "rev-vdW-DF2": 10.3, "RPBE": 10.4, "ωB97M-V on a cluster": 9.0}, "spread_in_decades": 1.3}]}, {"of": "Backwards from the path's end over the saddle.", "rates": [{"celsius": 400, "log10_per_second": {"r²SCAN+rVV10": 0.0, "CCSD(T) on a cluster": -1.7, "HSE06-D3(BJ)": 0.1, "rev-vdW-DF2": 0.8, "RPBE": 0.8, "ωB97M-V on a cluster": -2.6}, "spread_in_decades": 3.4}, {"celsius": 600, "log10_per_second": {"r²SCAN+rVV10": 2.9, "CCSD(T) on a cluster": 1.6, "HSE06-D3(BJ)": 3.0, "rev-vdW-DF2": 3.6, "RPBE": 3.5, "ωB97M-V on a cluster": 0.9}, "spread_in_decades": 2.7}, {"celsius": 800, "log10_per_second": {"r²SCAN+rVV10": 4.8, "CCSD(T) on a cluster": 3.7, "HSE06-D3(BJ)": 4.9, "rev-vdW-DF2": 5.3, "RPBE": 5.3, "ωB97M-V on a cluster": 3.2}, "spread_in_decades": 2.1}, {"celsius": 1000, "log10_per_second": {"r²SCAN+rVV10": 6.1, "CCSD(T) on a cluster": 5.2, "HSE06-D3(BJ)": 6.1, "rev-vdW-DF2": 6.5, "RPBE": 6.5, "ωB97M-V on a cluster": 4.7}, "spread_in_decades": 1.8}]}]}, "notes": ["Where two minima follow each other on the path, the saddle between them wasn't located. They can differ in conformation or in bonding.", "HSE06-D3(BJ)'s values, and those on a cluster that build on them, are less sure, since the program warned of the surface before the step and the saddle (dispersion reference change)."], "states": {"about": "All of these are r²SCAN+rVV10's, unless a key names another method. An atom's number is its place in the cell, and a bonded neighbour is any atom within about 1.3 times the sum of the covalent radii, which at a saddle can be a mere contact. Energies count from the surface before the step, with any arriving gas far away. An imaginary wavenumber is from DFT's curvature along a direction that the optimiser's model gave, so its size is a lower limit. Stiff vibrations are the harmonic ones above 1300 cm⁻¹, of the atoms around the reacting bonds alone. Bader's charges are left out where their basins were doubtful, and on a slab with covalent bonds between like atoms, where their signs can mislead. Löwdin's are on another scale, and are too positive by the electrons that their orbitals miss, as their mean shows. A slab's gap and edges are those of the whole thin slab at its k-points, surface states and underside included, so they aren't the material's own. Those points omit Γ, so they can overstate even the slab's gap, and serve only to compare states. Where a molecule has no bound empty level, its LUMO is a state of its box. The dipole is the whole cell's, and is positive where its positive end is on top.", "in_order": [{"state": "the surface before the step", "is": "a minimum", "bonded_neighbours_Å": {"Si11": "Si12 2.30, Si27 2.38, Si23 2.38", "Si12": "Si11 2.30, Si28 2.33, Si24 2.33"}, "loewdin_charges_e": {"Si11": -0.08, "Si12": 0.24, "mean of all atoms": 0.04}, "gap_eV": {"r²SCAN+rVV10": 1.18, "HSE06-D3(BJ)": 1.57}, "band_edges_from_the_vacuum_eV": {"r²SCAN+rVV10": {"highest_filled": -6.08, "lowest_empty": -4.9}, "HSE06-D3(BJ)": {"highest_filled": -6.34, "lowest_empty": -4.77}}, "dipole_e_Å": -1.12}, {"state": "the arriving gas", "is": "a molecule of PH₃", "lengths_Å": {"P159–H160": 1.42}, "stiff_vibrations_per_cm": [2395, 2403, 2405], "bonded_neighbours_Å": {"P159": "H160 1.42, H161 1.42, H162 1.42", "H160": "P159 1.42"}, "loewdin_charges_e": {"P159": 0.06, "H160": 0.04, "mean of all atoms": 0.05}, "homo_lumo_gap_eV": {"r²SCAN+rVV10": 6.77, "HSE06-D3(BJ)": 6.92}}, {"state": "the path's start", "is": "a minimum", "energy_eV": -1.47, "lengths_Å": {"P159–Si11": 2.29, "H160–Si12": 3.76, "P159–H160": 1.4}, "stiff_vibrations_per_cm": [2426, 2482, 2495], "bonded_neighbours_Å": {"Si11": "P159 2.29, Si23 2.36, Si27 2.36, Si12 2.41", "Si12": "Si28 2.39, Si24 2.39, Si11 2.41", "P159": "H160 1.40, H162 1.40, H161 1.41, Si11 2.29", "H160": "P159 1.40"}, "loewdin_charges_e": {"Si11": 0.12, "Si12": -0.2, "P159": 0.48, "H160": 0.09, "mean of all atoms": 0.04}, "gap_eV": {"r²SCAN+rVV10": 1.42, "HSE06-D3(BJ)": 1.82}, "dipole_e_Å": -0.66}, {"state": "the saddle", "is": "a saddle", "energy_eV": -0.8, "lengths_Å": {"P159–Si11": 2.28, "H160–Si12": 2.05, "P159–H160": 1.58}, "angles_deg": {"H160–P159–Si11": 86, "P159–H160–Si12": 116}, "imaginary_wavenumber_per_cm": 903, "stiff_vibrations_per_cm": [1496, 2313, 2460], "bonded_neighbours_Å": {"Si11": "P159 2.28, Si27 2.34, Si23 2.34, Si12 2.41", "Si12": "Si24 2.37, Si28 2.37, Si11 2.41", "P159": "H162 1.41, H161 1.43, H160 1.58, Si11 2.28", "H160": "P159 1.58"}, "loewdin_charges_e": {"Si11": 0.11, "Si12": -0.13, "P159": 0.3, "H160": 0.07, "mean of all atoms": 0.04}, "gap_eV": {"r²SCAN+rVV10": 1.51, "HSE06-D3(BJ)": 1.89}, "dipole_e_Å": -0.78}, {"state": "intermediate 1", "is": "a minimum", "energy_eV": -2.53, "lengths_Å": {"P159–Si11": 2.27, "H160–Si12": 1.49, "P159–H160": 3.58}, "stiff_vibrations_per_cm": [2178, 2378, 2389], "bonded_neighbours_Å": {"Si11": "P159 2.27, Si23 2.37, Si27 2.37, Si12 2.41", "Si12": "H160 1.49, Si24 2.35, Si28 2.35, Si11 2.41", "P159": "H161 1.42, H162 1.42, Si11 2.27", "H160": "Si12 1.49"}, "loewdin_charges_e": {"Si11": 0.15, "Si12": 0.16, "P159": 0.03, "H160": -0.02, "mean of all atoms": 0.04}, "gap_eV": {"r²SCAN+rVV10": 1.84, "HSE06-D3(BJ)": 2.31}, "dipole_e_Å": -1.05}, {"state": "the path's end", "is": "a minimum", "energy_eV": -2.55, "lengths_Å": {"P159–Si11": 2.27, "H160–Si12": 1.49, "P159–H160": 3.84}, "stiff_vibrations_per_cm": [2181, 2379, 2388], "bonded_neighbours_Å": {"Si11": "P159 2.27, Si23 2.37, Si27 2.37, Si12 2.41", "Si12": "H160 1.49, Si24 2.35, Si28 2.35, Si11 2.41", "P159": "H162 1.42, H161 1.42, Si11 2.27", "H160": "Si12 1.49"}, "loewdin_charges_e": {"Si11": 0.15, "Si12": 0.16, "P159": 0.02, "H160": -0.03, "mean of all atoms": 0.04}, "gap_eV": {"r²SCAN+rVV10": 1.84, "HSE06-D3(BJ)": 2.31}, "dipole_e_Å": -1.01}]}, "structures": {"about": "Positions in Å of the reacting groups and the atoms that hold them, with the vacuum along +z. The slab is periodic in its plane, so two bonded atoms may be printed a cell apart. The minima and saddles are r²SCAN+rVV10's.", "the path's start": "Si11 8.65 7.69 14.83; Si12 11.02 7.69 15.31; Si23 7.80 5.76 13.74; Si24 11.42 5.87 13.81; Si27 7.80 9.61 13.75; Si28 11.42 9.51 13.81; P159 7.87 7.68 16.99; H160 8.36 6.59 17.72; H161 6.48 7.66 17.24; H162 8.32 8.79 17.71", "the saddle": "Si11 8.51 7.67 14.85; Si12 10.90 7.69 15.17; Si23 7.78 5.74 13.74; Si24 11.42 5.83 13.79; Si27 7.78 9.62 13.77; Si28 11.44 9.55 13.80; P159 8.51 7.51 17.12; H160 10.06 7.21 16.98; H161 7.38 7.05 17.85; H162 8.63 8.83 17.58", "the path's end": "Si11 8.43 7.69 15.05; Si12 10.83 7.69 14.99; Si23 7.79 5.79 13.78; Si24 11.43 5.78 13.76; Si27 7.79 9.58 13.78; Si28 11.43 9.60 13.76; P159 7.61 7.67 17.17; H160 11.37 7.69 16.38; H161 8.52 6.66 17.57; H162 8.48 8.73 17.57"}, "run_times": ["relaxations with the learned potential PET-MAD and D3(BJ) (158 atoms): 107 s on 8 vCPUs (AMD EPYC).", "search for the step's paths with the learned potential PET-MAD and D3(BJ) (162 atoms): 3,049 s on 16 vCPUs (Intel Xeon).", "r²SCAN+rVV10 relaxation in our DFT code, with the learned potential PET-MAD choosing the steps, 3 runs (158 to 162 atoms): 70 to 137 s each on 16 vCPUs (AMD EPYC).", "r²SCAN+rVV10 single point in our DFT code, with a search for lower electronic states, 7 runs (158 to 162 atoms): 147 to 183 s each on 16 vCPUs (AMD EPYC).", "r²SCAN+rVV10 relaxation of a molecule in our DFT code, with the learned potential PET-MAD choosing the steps, 2 runs (4 atoms): 12 to 22 s each on 8 vCPUs (AMD EPYC).", "r²SCAN+rVV10 single point of a molecule in our DFT code, with a search for lower electronic states (4 atoms): 16 s on 8 vCPUs (AMD EPYC).", "r²SCAN+rVV10 search for saddles and their ends in our DFT code, with the learned potential PET-MAD choosing the steps (162 atoms): 2,633 s on 16 vCPUs (AMD EPYC).", "rev-vdW-DF2 single point of a molecule in our DFT code, with a search for lower electronic states (4 atoms): 9 s on 8 vCPUs (AMD EPYC).", "RPBE single point of a molecule in our DFT code, with a search for lower electronic states (4 atoms): 6 s on 8 vCPUs (AMD EPYC).", "HSE06-D3(BJ) single point of a molecule in our DFT code, with a search for lower electronic states (4 atoms): 10 s on 8 vCPUs (AMD EPYC).", "rev-vdW-DF2 single point in our DFT code, with a search for lower electronic states (158 atoms): 65 s on 16 vCPUs (AMD EPYC).", "RPBE single point in our DFT code, with a search for lower electronic states (158 atoms): 47 s on 16 vCPUs (AMD EPYC).", "HSE06-D3(BJ) single point in our DFT code, with a search for lower electronic states (158 atoms): 24 s on one H200.", "rev-vdW-DF2 single points on 4 structures in our DFT code, with a search for lower electronic states (162 atoms): 265 s on 16 vCPUs (AMD EPYC).", "RPBE single points on 4 structures in our DFT code, with a search for lower electronic states (162 atoms): 301 s on 16 vCPUs (AMD EPYC).", "HSE06-D3(BJ) single points on 4 structures in our DFT code, with a search for lower electronic states (162 atoms): 82 s on one H200.", "r²SCAN+rVV10 force constants by finite differences in our DFT code, 5 runs (158 to 162 atoms): 464 to 1,100 s each on 16 vCPUs (AMD EPYC).", "r²SCAN+rVV10 force constants by finite differences in our DFT code (4 atoms): 36 s on 8 vCPUs (AMD EPYC).", "single points of a molecule or a capped cluster in HSE06-D3(BJ), ωB97M-V, r²SCAN+rVV10, in a triple-zeta basis, in our DFT code, 6 runs (4 to 25 atoms): 3 to 42 s each on 8 vCPUs (AMD EPYC).", "CCSD(T) of a molecule or a capped cluster in a triple-zeta basis, with MP2 in a quadruple-zeta one, in our DFT code, 5 runs (21 to 25 atoms): 105 to 201 s each on 32 vCPUs (AMD EPYC).", "CCSD(T) of a molecule or a capped cluster in a triple-zeta basis, with MP2 in a quadruple-zeta one, in our DFT code (4 atoms): 3 s on 8 vCPUs (AMD EPYC)."]}